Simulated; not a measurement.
{"formula": "SrBi6O4(PO4)4", "space_group": "P-1", "property": "surface energy and band edges", "of": {"face": "(-2 1 1)", "termination": "O, with 5 O at 0.65 Å beneath it as cut"}, "method": {"name": "r²SCAN on a slab", "program": "dft"}, "notes": ["The cut parts a slightly buckled plane of atoms, and a face that ends in the whole plane can have very different values.", "The cut breaks 10.7 Bi–O (2.28 to 2.67 Å) and 1.5 Sr–O (2.74 Å) bonds per nm², besides 1.5 Bi–O (3.03 Å) contacts, for the two new faces together.", "The slab is bare and stoichiometric. A learned potential (PET-OMat) chose its cut and starting positions, from which r²SCAN relaxed it.", "The values leave out spin–orbit coupling.", "The remaining notes are on the crystal's structure and ground state.", "With spin–orbit coupling a gap in r²SCAN is usually too narrow, so it needn't be nearer the real one than the gap without."], "caution": "Some of these results are doubtful; see the notes after them.", "structure": {"cell": {"a": 6.979, "b": 7.625, "c": 9.215, "alpha": 107.25, "beta": 93.22, "gamma": 112.18}, "sites": [["Sr", "1a", 0, 0, 0], ["Bi", "2i", 0.1941, 0.6954, 0.6731], ["Bi", "2i", 0.3322, 0.1262, 0.5102], ["Bi", "2i", 0.4352, 0.7892, 0.0837], ["P", "2i", 0.0475, 0.2684, 0.7581], ["P", "2i", 0.3456, 0.3982, 0.2576], ["O", "2i", 0.0477, 0.7891, 0.4142], ["O", "2i", 0.1228, 0.8269, 0.1556], ["O", "2i", 0.1288, 0.261, 0.2782], ["O", "2i", 0.1493, 0.5005, 0.8333], ["O", "2i", 0.2123, 0.1779, 0.76], ["O", "2i", 0.3226, 0.9057, 0.9011], ["O", "2i", 0.353, 0.3261, 0.0844], ["O", "2i", 0.3737, 0.6196, 0.314], ["O", "2i", 0.4449, 0.9702, 0.6343], ["O", "2i", 0.4805, 0.6218, 0.6457]], "relaxed_in": "r²SCAN", "starting_structure": "a measured one from the Crystallography Open Database", "slab": {"atoms": 124, "thickness_A": 13.0, "surface_cell": {"a": 10.13, "b": 13.59, "gamma": 71.7}}}, "values": {"surface_energy_J_per_m2": null, "ionisation_energy_eV": null, "electron_affinity_eV": null}, "ground_state": {"method": "r²SCAN", "program": "dft", "energy_above_hull_meV_per_atom": 0, "magnetic_order": "none"}, "notes_on_the_results": {"notes": ["More than 3.5 Å below the face, neighbouring atoms move 1.0 Å against each other as the slab relaxes, so it may no longer be a piece of this crystal. So its figures are unreliable, and none is given as a value.", "The remaining notes are on the crystal's structure and ground state.", "Without spin–orbit coupling, a wide gap in r²SCAN of an oxide of Bi is typically within about 10% of the measured edge of absorption."], "on_the_method": {"known_error": "None applies, since it gives no value."}}, "run_times": {"this_property": ["The learned potential PET-OMat, first guess at the structure, which DFT may not use (31 atoms): 16 s on 4 vCPUs (AMD EPYC).", "The learned potential PET-OMat, screening and relaxations of candidate slabs, 4 runs: from 3.4 min (at most 128 atoms, 1 face) to 17 min (at most 128 atoms, 17 faces) on 16 vCPUs, summing to 31 min.", "r²SCAN relaxation in a fixed cell, 4 runs (cell with vacuum): from 29 s (62 atoms, 9 k-points, 10 steps) to 2.2 min (124 atoms, 4 k-points, 14 steps) on 16 vCPUs (AMD EPYC), summing to 4.8 min.", "r²SCAN single point, 3 runs: from 24 s (31 atoms, 3×3×3 k-mesh) to 72 s (62 atoms, 9 k-points, cell with vacuum) on 4 vCPUs (Intel Xeon), summing to 2.4 min.", "r²SCAN single point, 5 runs: from 10 s (31 atoms, 36 k-points) to 67 s (124 atoms, 4 k-points, cell with vacuum) on 16 vCPUs (AMD EPYC), summing to 2.6 min.", "r²SCAN single point with band energies (93 atoms, 9 k-points, bands at 20 k-points, cell with vacuum): 85 s on 16 vCPUs (AMD EPYC).", "r²SCAN single point with band energies, 2 runs (31 atoms, 18 k-points, bands at 1 k-point): 15 to 19 s each on 4 vCPUs (AMD EPYC).", "HSE06 single point with band energies (31 atoms, 18 k-points, bands at 4 k-points): 44 s on 16 vCPUs (AMD EPYC).", "HSE06 single point (62 atoms, 4 k-points, cell with vacuum): 64 s on 16 vCPUs (AMD EPYC).", "Together these used 11 vCPU-hours.", "These runs were for 3 cuts of its faces together."]}}